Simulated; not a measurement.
{"subject": "MgZnO₂ with Al on 12.5% of the Mg sites (2.6×10²¹ cm⁻³)", "series": ["Dopants on 12.5% of the Mg sites of MgZnO₂ (2.6×10²¹ cm⁻³)", "Al on Mg in MgZnO₂"], "host": {"name": "MgZnO₂", "space_group": "Pmc2_1", "conventional_vectors_ang": {"a": [-3.265, 0.0, 0.0], "b": [0.0, 5.614, 0.0], "c": [0.0, 0.0, -5.153]}, "about": "Its lattice was relaxed beforehand in our DFT code, with r²SCAN. It's an ordered model of an alloy whose real crystals are usually disordered.", "conduction_edge_at": "Γ", "valence_edge_at": "Γ"}, "cell": {"about": "One neutral dopant in a periodic cell with the undoped lattice, so the dopants form an ordered array, all of them substitutional, with no pairs, clusters or compensating defects. It doesn't show whether so much can be dissolved, or how much of it would be active in a real sample. In particular, one neutral dopant can't form a negative DX centre by taking another's electron.", "formula": "Mg7Zn8O16Al", "nearest_dopants_apart_ang": 7.6, "vectors_ang": [[0.0, -5.614, 5.153], [0.0, 5.614, 5.153], [-6.529, 0.0, -5.153]]}, "structure": {"method": "r²SCAN in VASP 6.6.1 (our patched build), on a k-mesh of 4×4×4, shifted off Γ, with our own optimiser. PBEsol first relaxed 6 starts with no symmetry in a cell of 64 atoms: the dopant on its site, with its neighbours moved out or in, with a bond broken in either of two ways, and shaken. r²SCAN then relaxed the lowest few there, each with the symmetry that it nearly had, and the best once more with no symmetry and a bond stretched. The lowest, and up to three others that might be lower at this concentration, were then relaxed in this cell. A form with less symmetry is taken only if it's lower by about 0.03 eV. In r²SCAN, a dopant whose valence differs from the replaced atom's began with a moment, and unless one is given lost it, or was lower without it. A hybrid's own relaxation, which wasn't run, might trap a carrier that this leaves free.", "site": "Mg site, beside 4 O", "point_group": "m", "keeps_the_site's_symmetry": true, "dopant's_move_ang": 0.02, "bonds_ang": ["O 1.792", "O 1.792", "O 1.794", "O 1.796"], "the_replaced_atom's_bonds_ang": ["O 1.957", "O 1.957", "O 1.967", "O 1.973"], "atoms_near_the_dopant_ang": ["Al 0.000 0.000 0.000", "O 1.495 0.826 0.543", "O -1.495 0.826 0.543", "O 0.000 -0.037 -1.793", "O 0.000 -1.702 0.575", "Mg 0.000 -1.900 -2.539", "Zn 1.648 0.931 -2.552", "Zn -1.648 0.931 -2.552", "Mg 0.000 -1.883 2.581", "Zn 1.619 0.917 2.609", "Zn -1.619 0.917 2.609", "O 0.000 -0.032 3.206", "Zn 1.606 2.813 0.011", "Zn -1.606 2.813 0.011", "Mg -3.256 0.000 0.015", "Mg 3.256 0.000 0.015", "Zn 1.652 -2.810 0.002", "Zn -1.652 -2.810 0.002", "O 1.617 2.811 -1.980", "O -1.617 2.811 -1.980", "O 1.632 -2.811 -1.985", "O -1.632 -2.811 -1.985"]}, "lattice_strain": {"method": "r²SCAN in VASP 6.6.1 (our patched build): the doped cell's stress, less the undoped cell's and corrected for the plane waves' cutoff and the forces left on its atoms, over the host's stiffness. This is the strain that would free the cell, to first order, averaged over the dopant's orientations. It includes the free carriers' own effect. The bands below are at the undoped lattice, and the gap's further change is the undoped host's under this strain, in r²SCAN.", "known_error": "Against measured lattices, for 17 dopants in Si, Ge, diamond, GaAs, GaSb and two oxides, the median error in the strain over the dopants' density was 0.25 Å³, or 9%, with every sign right, which passed our check. In those oxides, Nb's in SrTiO₃ was 1% too large, and Sn's in In₂O₃ 37% too small. It has no layered host.", "mean_linear_strain_percent": 0.054, "by_axis_percent": {"along a": -0.219, "along b": -0.111, "along c": 0.493}, "linear_strain_over_the_dopants'_density_ang3": 0.21, "gap's_further_change_eV": -0.015}, "bands": {"method": "Each method is a self-consistent run in VASP 6.6.1 (our patched build) on the structure above, with a Gaussian smearing of 0.08 eV and no spin–orbit coupling. Our own script unfolds its orbitals by projecting them on the host's Bloch states. A doped cell's band edge is where most of the weight of the host's edge state has gone, so the dopant's own states may lie in the gap beyond it. Where the dopant splits degenerate states, an edge or valley is the mean of those that fold onto one k-point of the cell. Changes are from the same cell with no dopant, and an edge's own shift is against the mean potential at the cores of the host's atoms beyond the dopant's neighbours. A share on an atom is that of the weight within all the atoms' spheres. Carriers count as free where over half of their orbital (or 35%, if that gives a whole number of them) lies on the host's few states nearest the edge, or nearly all on its nearest dozen, and the edge itself holds some. Two filled orbitals that share one such state evenly count as one. The plane waves reach 430 eV, with the PAW files Al_GW, Mg_GW, O_GW and Zn_GW. The undoped host's Fermi surface for that many carriers comes from fine k-meshes of its primitive cell, in the same method, at 0 K, and gives the rigid bands' values. The unfolded band's shift and slope at one pair of k-points then give the values with the dopant, and those with the same carriers in a uniform background in its place. Those points lie away from the array's Bragg planes, on HSE06's surface for the nearest of 0.5, 1, 2 or 3 carriers in the cell. An ordered array also slows an orbital just by mixing in the host's states that it folds nearby, as a random alloy wouldn't. So the slope is divided by that which the same mixture of up to 14 of the nearest would have in the rigid bands. The Fermi level and the edges keep the array's repulsion between those states, except among nearly level ones, whose mean is taken. The optical mass is ne²/ε₀ωp², with ωp unscreened, so a measured plasma edge lies lower by about √ε∞. It has no enhancement by phonons. None of these functionals has the carriers' dynamical screening, which narrows a real doped crystal's gap, and only the hybrid has part of their exchange. The absorption edge is the lowest vertical transition that the carriers don't block, whether or not it's allowed, with no excitons or band tails. The band that holds no carriers is taken to shift as its edge does. The array folds host states near the conduction edge onto each other, and the dopant's self-consistent potential mixes them. The scattering potential is the root-mean-square matrix element between those that first become nearly level, about 1.88 eV from the edge and 0.96 Å⁻¹ apart, times the cell's volume. Where a second band is nearly level at the same wavevector, the mean includes the element with it too, which may be zero by symmetry. In the Born approximation the rate of scattering between them goes as its square. It isn't a mobility, and says nothing of scattering between other states. It's left out where the dopant mixes them strongly with further levels.", "known_error": "The masses missed our check against measured plasma energies: for 10 pairs of host and dopant, HSE06's median error was 32%, and the meta-GGAs' 19 to 34%. In HSE06, Mo in In₂O₃ got no mass, and counts as a miss. P in Ge was within 1%, Sn in In₂O₃ about 10% too light, C in GaAs 45% too heavy, and Nb in SrTiO₃ 65% too light. Two labs' masses for Al in ZnO themselves differ by a factor of 1.8. The rise of the absorption edge, or of the Fermi level over the valence edge, missed our check: for 10 donors in oxides and GaN, HSE06's was always above the measured one, by a median of 0.24 eV, or 82%, and the meta-GGAs' by 0.23 to 0.29 eV. It had the right order in 39 of the 41 pairs of one lab's samples that differ by over 0.05 eV. The gap's narrowing by carriers missed our check: for Si in β-Ga₂O₃ and Zn in GaAs, HSE06 gave only about 12% of that inferred from measurements, and the meta-GGAs about 5%. In our tests on F in ZnO and Al in Si, a cutoff of 620 eV with finer grids moved the meta-GGAs' change of gap, Fermi level and mass by at most 1%. For Al in 54 atoms of Si, a finer k-mesh moved HSE06's by 3%, 1% and under 1%. The array's shape matters. For 147 dopants in two shapes of cell, scaled to one concentration, r²SCAN's change of gap differed by a median of 0.012 eV (28% of it), and for one in ten by over 0.04 eV, or more than its own size. Between two shapes of cell, for 120 donors and acceptors in r²SCAN, the dopant's effect on the Fermi level differed by a median of 0.006 eV (2% of its depth), and for one in ten by over 0.04 eV (9%). Its effect on the mass differed by under 4% of the mass for nine in ten.", "HSE06, a screened hybrid": {"k_mesh": "3×3×3, through Γ", "spin": "It was run without spin.", "outcome": "Each dopant gives 1 free electron to the host's conduction band, or 2.6×10²¹ cm⁻³.", "undoped_gap_eV": 3.845, "gap_change_eV": -0.317, "conduction_edge": {"shift_eV": -0.431, "weight_kept_percent": 98, "on_the_dopant_percent": 2.3}, "valence_edge": {"shift_eV": -0.115, "weight_kept_percent": 93, "on_the_dopant_percent": 0.3}, "free_electrons": {"with_the_dopant": {"fermi_level_above_the_conduction_edge_eV": 1.677, "fermi_level_above_the_valence_edge_eV": 5.205, "absorption_edge's_rise_eV": 1.381, "optical_mass_in_electron_masses": 0.549, "unscreened_plasma_energy_eV": 2.58}, "undoped_in_a_uniform_background": {"gap_change_eV": -0.304, "fermi_level_above_the_conduction_edge_eV": 1.692, "absorption_edge's_rise_eV": 1.409, "optical_mass_in_electron_masses": 0.547, "unscreened_plasma_energy_eV": 2.58}, "undoped_with_rigid_bands": {"fermi_level_above_the_conduction_edge_eV": 1.589, "absorption_edge's_rise_eV": 1.609, "optical_mass_in_electron_masses": 0.575, "optical_mass_by_axis": {"along a": 0.566, "along b": 0.584, "along c": 0.574}, "unscreened_plasma_energy_eV": 2.52, "states_at_the_fermi_level_per_eV_cm3": 3.3e+21}}, "band_at_the_fermi_surface": {"slope_over_the_undoped_band's": 1.05, "with_only_the_seven_nearest_put_down_to_the_array": 1.05, "with_the_array's_own_slowing": 1.04, "weight_kept_percent": 98, "on_the_dopant_percent": 1.7, "mostly_in_its_shell": "s", "on_the_replaced_atom_when_undoped_percent": 1.1}, "scattering_potential_for_electrons_eV_ang3": 20.0}, "r²SCAN, a meta-GGA": {"k_mesh": "6×6×6, shifted off Γ", "spin": "It was run without spin.", "outcome": "Each dopant gives 1 free electron to the host's conduction band, or 2.6×10²¹ cm⁻³.", "undoped_gap_eV": 2.657, "gap_change_eV": -0.078, "conduction_edge": {"shift_eV": -0.191, "weight_kept_percent": 98, "on_the_dopant_percent": 2.3}, "valence_edge": {"shift_eV": -0.113, "weight_kept_percent": 93, "on_the_dopant_percent": 0.2}, "free_electrons": {"with_the_dopant": {"fermi_level_above_the_conduction_edge_eV": 1.561, "fermi_level_above_the_valence_edge_eV": 4.139, "absorption_edge's_rise_eV": 1.499, "optical_mass_in_electron_masses": 0.601, "unscreened_plasma_energy_eV": 2.46}, "undoped_in_a_uniform_background": {"gap_change_eV": -0.062, "fermi_level_above_the_conduction_edge_eV": 1.576, "absorption_edge's_rise_eV": 1.53, "optical_mass_in_electron_masses": 0.599, "unscreened_plasma_energy_eV": 2.47}, "undoped_with_rigid_bands": {"fermi_level_above_the_conduction_edge_eV": 1.563, "absorption_edge's_rise_eV": 1.579, "optical_mass_in_electron_masses": 0.601, "optical_mass_by_axis": {"along a": 0.591, "along b": 0.612, "along c": 0.599}, "unscreened_plasma_energy_eV": 2.47, "states_at_the_fermi_level_per_eV_cm3": 3.4e+21}, "rigid_bands'_change_with_spin_orbit_coupling": {"fermi_level's_depth_eV": -0.001, "optical_mass_percent": 0}}, "band_at_the_fermi_surface": {"slope_over_the_undoped_band's": 1.0, "with_only_the_seven_nearest_put_down_to_the_array": 1.0, "with_the_array's_own_slowing": 0.99, "weight_kept_percent": 98, "on_the_dopant_percent": 1.6, "mostly_in_its_shell": "s", "on_the_replaced_atom_when_undoped_percent": 1.0}, "scattering_potential_for_electrons_eV_ang3": 17.0}, "TASK, a meta-GGA made for band gaps": {"k_mesh": "6×6×6, shifted off Γ", "spin": "It was run without spin.", "outcome": "Each dopant gives 1 free electron to the host's conduction band, or 2.6×10²¹ cm⁻³.", "undoped_gap_eV": 3.776, "gap_change_eV": -0.2, "conduction_edge": {"shift_eV": -0.313, "weight_kept_percent": 98, "on_the_dopant_percent": 2.0}, "valence_edge": {"shift_eV": -0.113, "weight_kept_percent": 93, "on_the_dopant_percent": 0.2}, "free_electrons": {"with_the_dopant": {"fermi_level_above_the_conduction_edge_eV": 1.495, "fermi_level_above_the_valence_edge_eV": 5.071, "absorption_edge's_rise_eV": 1.309, "optical_mass_in_electron_masses": 0.595, "unscreened_plasma_energy_eV": 2.48}, "undoped_in_a_uniform_background": {"gap_change_eV": -0.184, "fermi_level_above_the_conduction_edge_eV": 1.511, "absorption_edge's_rise_eV": 1.34, "optical_mass_in_electron_masses": 0.593, "unscreened_plasma_energy_eV": 2.48}, "undoped_with_rigid_bands": {"fermi_level_above_the_conduction_edge_eV": 1.484, "absorption_edge's_rise_eV": 1.498, "optical_mass_in_electron_masses": 0.599, "optical_mass_by_axis": {"along a": 0.585, "along b": 0.621, "along c": 0.593}, "unscreened_plasma_energy_eV": 2.47, "states_at_the_fermi_level_per_eV_cm3": 3.4e+21}}, "band_at_the_fermi_surface": {"slope_over_the_undoped_band's": 1.01, "with_only_the_seven_nearest_put_down_to_the_array": 1.0, "with_the_array's_own_slowing": 1.0, "weight_kept_percent": 98, "on_the_dopant_percent": 1.5, "mostly_in_its_shell": "s", "on_the_replaced_atom_when_undoped_percent": 0.8}, "scattering_potential_for_electrons_eV_ang3": 20.0}, "LAK, a meta-GGA made for gaps and bonding": {"k_mesh": "6×6×6, shifted off Γ", "spin": "It was run without spin.", "outcome": "Each dopant gives 1 free electron to the host's conduction band, or 2.6×10²¹ cm⁻³.", "undoped_gap_eV": 2.852, "gap_change_eV": -0.053, "conduction_edge": {"shift_eV": -0.167, "weight_kept_percent": 98, "on_the_dopant_percent": 2.4}, "valence_edge": {"shift_eV": -0.114, "weight_kept_percent": 93, "on_the_dopant_percent": 0.2}, "free_electrons": {"with_the_dopant": {"fermi_level_above_the_conduction_edge_eV": 1.547, "fermi_level_above_the_valence_edge_eV": 4.346, "absorption_edge's_rise_eV": 1.507, "optical_mass_in_electron_masses": 0.597, "unscreened_plasma_energy_eV": 2.47}, "undoped_in_a_uniform_background": {"gap_change_eV": -0.029, "fermi_level_above_the_conduction_edge_eV": 1.561, "absorption_edge's_rise_eV": 1.545, "optical_mass_in_electron_masses": 0.595, "unscreened_plasma_energy_eV": 2.48}, "undoped_with_rigid_bands": {"fermi_level_above_the_conduction_edge_eV": 1.553, "absorption_edge's_rise_eV": 1.566, "optical_mass_in_electron_masses": 0.596, "optical_mass_by_axis": {"along a": 0.587, "along b": 0.606, "along c": 0.595}, "unscreened_plasma_energy_eV": 2.47, "states_at_the_fermi_level_per_eV_cm3": 3.4e+21}}, "band_at_the_fermi_surface": {"slope_over_the_undoped_band's": 1.0, "with_only_the_seven_nearest_put_down_to_the_array": 1.0, "with_the_array's_own_slowing": 0.99, "weight_kept_percent": 98, "on_the_dopant_percent": 1.7, "mostly_in_its_shell": "s", "on_the_replaced_atom_when_undoped_percent": 1.1}, "scattering_potential_for_electrons_eV_ang3": 16.0}, "agreement": "The methods agree on the number of free carriers. At the undoped lattice the gap narrows in HSE06, r²SCAN, TASK and LAK. Against the rigid bands', the optical mass changes by no more than 8% in HSE06, r²SCAN, TASK and LAK."}, "run_times": ["PBEsol relaxation of a doped cell in VASP, 6 runs (64 atoms): 250 to 692 s each on 8 vCPUs (AMD EPYC, Intel Xeon).", "r²SCAN relaxation of a doped cell in VASP, 2 runs (64 atoms): 1,244 to 2,780 s each on 32 vCPUs (AMD EPYC).", "r²SCAN relaxation of a doped cell in VASP (32 atoms): 1,168 s on 16 vCPUs (Intel Xeon).", "r²SCAN bands of the doped cell in VASP (32 atoms): 441 s on 32 vCPUs (AMD EPYC).", "r²SCAN stress of the doped cell in VASP (32 atoms): 730 s on 32 vCPUs (AMD EPYC).", "r²SCAN stress of the undoped cell in VASP (32 atoms): 444 s on 32 vCPUs (AMD EPYC).", "r²SCAN bands of the undoped cell in VASP (32 atoms): 404 s on 32 vCPUs (AMD EPYC).", "r²SCAN bands of the undoped cell with carriers in a uniform background in VASP (32 atoms): 374 s on 32 vCPUs (Intel Xeon).", "TASK bands of the doped cell in VASP (32 atoms): 648 s on 32 vCPUs (AMD EPYC).", "TASK bands of the undoped cell in VASP (32 atoms): 360 s on 32 vCPUs (AMD EPYC).", "TASK bands of the undoped cell with carriers in a uniform background in VASP (32 atoms): 343 s on 32 vCPUs (AMD EPYC).", "LAK bands of the doped cell in VASP (32 atoms): 400 s on 32 vCPUs (Intel Xeon).", "LAK bands of the undoped cell in VASP (32 atoms): 574 s on 32 vCPUs (Intel Xeon).", "LAK bands of the undoped cell with carriers in a uniform background in VASP (32 atoms): 384 s on 32 vCPUs (AMD EPYC).", "HSE06 bands of the doped cell in VASP (32 atoms): 2,066 s on 32 vCPUs (AMD EPYC).", "HSE06 bands of the undoped cell in VASP (32 atoms): 1,768 s on 32 vCPUs (Intel Xeon).", "HSE06 bands of the undoped cell with carriers in a uniform background in VASP (32 atoms): 2,366 s on 32 vCPUs (AMD EPYC)."]}